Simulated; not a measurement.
{"formula": "CsKMoF6", "space_group": "P-31c", "property": "magnetic ordering temperature, exchange couplings and magnons", "method": {"name": "r²SCAN+U (U = 2.7 eV on Mo) fit to collinear orders' energies, with a classical Monte Carlo", "program": "The DFT code and UppASD 6.0.2", "known_error": "On oxides and fluorides with a U it was mostly too low, and came within a quarter of the measured ordering temperature for 7 of 9 in our first test but only 1 of 11 in a second, where it gave 0.1 to 2 times the measured one, and it was far too high for a ferromagnetic iodide."}, "notes": ["These values belong to the calculated collinear order, which may well not be the real one, and another order would have others.", "The couplings are from the energies of collinear orders, with the relaxed crystal held. 10 runs were made, in cells of up to 36 atoms. The k-meshes have 12 to 32 points.", "The remaining notes are on the crystal's structure and ground state.", "The gap in r²SCAN+U may be too narrow, but a U on Mo or W can also open a gap in a crystal that is really a metal.", "r²SCAN+U can choose the wrong magnetic order, or give one to a crystal that really has none."], "caution": "The crystal's structure or ground state is in some doubt; see the notes after the results.", "structure": {"cell": {"a": 6.356, "c": 11.665}, "sites": [["Cs", "2b", 0, 0, 0], ["K", "2c", "1/3", "2/3", 0.25], ["Mo", "2d", "2/3", "1/3", 0.25], ["F", "12i", 0.0777, 0.4163, 0.6525]], "relaxed_in": "r²SCAN+U (U = 2.7 eV on Mo)", "starting_structure": "a calculated one from the Alexandria database"}, "values": {"curie_temperature_K": null}, "ground_state": {"method": "r²SCAN+U", "program": "dft", "energy_above_hull_meV_per_atom": 40, "magnetic_order": "ferromagnetic", "kind_of_order_is_decided_in_this_method": false}, "notes_on_the_results": {"notes": ["They are fitted to E = −Σ J e·e over pairs of unit vectors, so a positive J favours parallel spins. There are 3 couplings, out to 9.4 Å, which take in those of longer bonds. The fit misses the energies by 0.00 meV per spin, where those energies span 0.03 meV per spin. The spins are Mo 2.0 μB, by the orders' net moments.", "No coupling reaches 0.01 meV, so its spins are as good as free, and there are no values.", "The remaining notes are on the crystal's structure and ground state.", "The magnetic order is undecided, since the lowest states are too close to rank with confidence."]}, "run_times": {"this_property": ["r²SCAN+U single point, 2 runs (18 atoms, 32 k-points, spin-polarised): 21 to 38 s each on 4 vCPUs (Intel Xeon).", "r²SCAN+U single point, 8 runs (36 atoms, spin-polarised): from 6 s to 26 s (both of those: 12 k-points) on 16 vCPUs, summing to 2.0 min.", "Together these used 36 vCPU-minutes."]}}